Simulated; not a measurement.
{"formula": "ScVP", "space_group": "P4/nmm", "property": "surface energy and work function", "of": {"face": "(1 0 1)", "terminations": ["Sc, with Sc at 0.70 Å beneath it as cut", "V, with 2 P at 0.80 Å beneath it as cut"]}, "method": {"name": "r²SCAN on a slab", "program": "dft", "known_error": "In our r²SCAN tests, work functions were 0.2 eV too low on average and up to 0.7 (37 faces of 16 crystals), and five elements' mean surface energies within 21% of measurement; compounds' are untested."}, "notes": ["The surface stress is rough: in our test on one face of a metal, it went from 0.8 to 1.9 N/m with the mesh and the thickness.", "The cut breaks 17.5 Sc–P (2.68 to 2.78 Å), 14.0 Sc–Sc (3.24 to 3.62 Å), 14.0 Sc–V (3.09 Å), 7.0 V–P (2.49 Å) and 7.0 V–V (2.56 Å) bonds per nm², for the two new faces together.", "The slab's two sides differ, so its energy and stress are their means, and any pair of numbers is in the order of the terminations.", "The slab is bare and stoichiometric. A learned potential (PET-OMat) chose its cut and starting positions, from which r²SCAN relaxed it, with its middle held. A reconstruction may have been missed, and no other thickness was tried."], "caution": "The crystal's structure or ground state is in some doubt; see the notes after the results.", "structure": {"origin_choice": 2, "cell": {"a": 3.618, "c": 6.997}, "sites": [["Sc", "2c", 0.25, 0.25, 0.3585], ["V", "2a", 0.75, 0.25, 0], ["P", "2c", 0.25, 0.25, 0.7558]], "relaxed_in": "r²SCAN", "starting_structure": "a calculated one from the Alexandria database", "slab": {"atoms": 30, "thickness_A": 16.1, "surface_cell": {"a": 3.62, "b": 7.88, "gamma": 90.0}}}, "values": {"mean_surface_energy_J_per_m2": 2.21, "work_function_eV": [3.5, 3.42], "mean_tensile_surface_stress_averaged_over_directions_N_per_m": 0.9, "outer_atoms_move_out_from_slab_middle_A": [{"Sc": -0.06}, {"V": -0.25}]}, "ground_state": {"method": "r²SCAN", "program": "dft", "energy_above_hull_meV_per_atom": 0, "magnetic_order": "none"}, "notes_on_the_results": {"notes": ["Another cut of this face gives 2.35 J/m², as the mean of its two sides.", "The remaining notes are on the crystal's structure and ground state.", "Learned potentials relaxed some other structures of this formula and put them higher, and DFT didn't calculate them, so one may still be lower."]}, "run_times": {"this_property": ["The learned potential PET-OMat, first guess at the structure, which DFT may not use (6 atoms): 8 s on 4 vCPUs (Intel Xeon).", "The learned potential PET-OMat, screening and relaxations of candidate slabs, 3 runs (at most 112 atoms): from 41 s (1 face) to 1.9 min (12 faces) on 16 vCPUs (AMD EPYC), summing to 3.3 min.", "r²SCAN relaxation in a fixed cell, 4 runs (cell with vacuum): from 14 s (12 atoms, 100 k-points, 5 steps) to 2.6 min (60 atoms, 30 k-points, 6 steps) on 16 vCPUs (AMD EPYC), summing to 4.1 min.", "r²SCAN single point, 4 runs: from 14 s (6 atoms, 2,250 k-points) to 31 s (6 atoms, 2,205 k-points) on 4 vCPUs (AMD EPYC), summing to 90 s.", "r²SCAN single point, 4 runs: from 23 s (24 atoms, 120 k-points, cell with vacuum) to 2.3 min (60 atoms, 60 k-points, cell with vacuum) on 16 vCPUs (AMD EPYC), summing to 4.0 min.", "Together these used 3.2 vCPU-hours.", "These runs were for 4 cuts of its faces together."]}}